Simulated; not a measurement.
{"material": "amorphous Ge₄₂Se₅₈", "nominal_atomic_percent": {"Ge": 42.0, "Se": 58.0}, "how_its_cells_were_made": "A learned potential (a NEP) cooled 6 melts of about 100 atoms (starting temperature 1200 K) at 0.7 K/ps, under 0.3 GPa, and another, PET-MAD, annealed them. VASP, in r²SCAN+rVV10 without spin, then relaxed each glass's atoms and volume at 0 K. The melts were cooled under a load, which was chosen to bring six trial glasses near their measured densities. So fast a quench leaves more disorder than a real glass has, and the composition may really crystallise or unmix.", "cell": "Number 4 of 6. One cell's values scatter about the glass's.", "atoms_in_the_cell": {"Ge": 42, "Se": 58}, "structure": {"method": "A learned potential's quench, last relaxed in r²SCAN+rVV10 by our DFT code.", "cubic_cell_side_angstrom": 14.069, "positions_angstrom": {"Ge": [[11.55, 13.15, 5.65], [10.91, 9.3, 13.4], [1.52, 6.14, 2.5], [3.17, 13.92, 0.9], [9.58, 6.45, 0.04], [13.98, 1.58, 0.07], [10.33, 9.22, 5.52], [12.32, 1.74, 7.93], [3.2, 5.15, 5.55], [0.39, 9.84, 7.75], [1.7, 8.89, 11.29], [0.1, 8.13, 5.73], [6.59, 6.13, 8.72], [2.99, 13.06, 4.4], [10.74, 1.8, 3.31], [5.67, 10.51, 4.68], [6.64, 4.71, 13.76], [12.17, 5.16, 2.14], [11.92, 5.07, 8.99], [0.27, 12.36, 7.91], [5.48, 3.08, 7.78], [8.59, 8.29, 7.23], [13.32, 2.53, 11.01], [6.17, 13.74, 8.35], [0.78, 3.52, 7.74], [7.46, 12.94, 11.39], [8.02, 1.34, 1.27], [4.74, 7.41, 12.14], [3.86, 5.77, 9.1], [8.45, 11.55, 7.32], [0.37, 0.06, 11.22], [2.49, 9.92, 2.88], [6.75, 2.09, 11.11], [12.92, 10.99, 10.83], [8.84, 5.55, 2.35], [3.52, 11.74, 9.63], [9.42, 9.21, 2.82], [6.04, 11.97, 1.69], [2.13, 2.74, 2.67], [8.72, 12.78, 3.77], [13.19, 8.91, 2.1], [6.12, 9.53, 9.47]], "Se": [[5.43, 9.78, 2.2], [2.19, 1.25, 13.33], [6.8, 7.49, 10.92], [5.56, 12.95, 3.83], [5.26, 3.23, 12.56], [12.77, 13.94, 13.14], [12.62, 13.07, 9.59], [0.25, 4.55, 10.01], [8.65, 9.85, 9.16], [3.33, 6.89, 3.91], [11.86, 7.58, 6.41], [13.35, 3.64, 13.18], [8.33, 12.41, 1.27], [11.0, 11.21, 7.02], [8.52, 0.98, 12.16], [1.78, 12.43, 2.16], [2.26, 3.01, 5.05], [12.34, 10.58, 0.71], [6.1, 8.2, 7.26], [14.06, 10.07, 3.95], [8.33, 1.22, 3.83], [5.5, 6.71, 0.22], [13.88, 13.51, 5.85], [12.52, 3.99, 6.76], [11.4, 7.59, 2.82], [2.48, 4.47, 1.13], [10.4, 0.92, 6.6], [2.23, 13.51, 8.43], [7.05, 4.0, 1.94], [5.65, 1.08, 6.56], [12.85, 9.11, 9.42], [4.07, 1.4, 2.46], [8.69, 8.74, 0.09], [11.08, 2.78, 9.96], [0.79, 7.71, 0.87], [11.19, 12.78, 3.36], [5.53, 4.8, 6.09], [8.46, 13.48, 9.0], [3.66, 3.26, 9.19], [10.39, 4.45, 3.8], [9.03, 6.14, 8.05], [1.81, 5.91, 7.34], [4.95, 12.88, 13.84], [7.9, 7.35, 3.54], [11.61, 7.07, 12.96], [3.15, 10.6, 5.19], [2.57, 9.52, 8.85], [5.27, 11.72, 7.64], [3.01, 5.98, 11.4], [10.35, 1.86, 0.89], [7.51, 3.17, 9.12], [10.72, 11.03, 11.8], [13.88, 5.44, 3.93], [0.87, 11.21, 12.0], [5.27, 0.22, 10.55], [8.65, 4.94, 12.54], [14.04, 1.71, 2.45], [3.83, 9.54, 12.45]]}}, "density": {"method": "The volume that VASP's r²SCAN+rVV10 gave after the learned potential's quench.", "known_error": "It was about 4% under the measured density in 32 chalcogenide glasses and films.", "g_per_cm3": 4.55}, "thermal_conductivity": {"method": "Calculated by the harmonic theory of Allen and Feldman, in r²SCAN+rVV10 without spin, by our plane-wave PAW DFT code. That relaxed the cell's atoms again at its volume, to 0.003 eV/Å, and found its force constants by perturbation theory, at 300 eV and Γ. They were interpolated to 4×4×4 wavevectors, with the long-ranged forces of the Born charges. A mode's diffusivity sums its couplings to the others by the heat flux, and we gave that sum's delta function a Gaussian's standard deviation of 0.41 meV, which is four spacings of the lower half of the modes. The modes have Bose–Einstein statistics, and the structure is frozen at every temperature. Anharmonicity, the long free paths of sound waves, any electrons' heat and a film's interfaces are left out.", "known_error": "It usually reads low, and it failed its check on changes. For about 35 chalcogenide glasses and films at room temperature, it gave a median of about 0.75 of the measured value, and 0.6 to 1.15 for eight in ten. Most bulk selenides read about 0.7, as did Ge₂Sb₂Te₅, the best-measured film, while one laboratory's films and two Te-rich glasses mostly read high. It followed the changes among bulk Ge–Ga–Se glasses, but among like tellurides it did worse than assuming none. Other temperatures are unchecked, and many such glasses soften or crystallise below 600 K.", "at_300_k_w_per_m_k": 0.165, "along_x_y_and_z_at_300_k_w_per_m_k": [0.165, 0.176, 0.152], "by_temperature_w_per_m_k": {"100 K": 0.145, "150 K": 0.156, "200 K": 0.161, "250 K": 0.163, "300 K": 0.165, "400 K": 0.166, "500 K": 0.167, "600 K": 0.167}}, "dielectric_response": {"method": "Perturbation theory in r²SCAN+rVV10 by our DFT code, on one shifted k-point, with the ions' part from the harmonic modes at Γ. One soft mode can dominate that part in a cell.", "known_error": "These weren't checked against measurements, and defect levels in a quenched cell's gap can inflate them. In 99 chalcogenide cells the electronic constant was a median 6% above that of a method in VASP, and the static one 9%. In this cell, the program warned that the k-points may be too few for this response.", "electronic_dielectric_constant": 8.36, "static_dielectric_constant": 14.6, "mean_born_charges_e": {"Ge": 2.25, "Se": -1.63}}, "run_times": ["r²SCAN+rVV10 relaxation, perturbation theory with a field and Allen–Feldman sums in our DFT code (100 atoms): 1,022 s on 16 vCPUs (AMD EPYC)."]}